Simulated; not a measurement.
{"formula": "NbNiAs", "space_group": "Pnma", "property": "electric field gradients and quadrupole couplings", "method": {"name": "r²SCAN", "program": "our DFT code", "known_error": "In our tests on 74 crystals, 83 quadrupole couplings of various elements lay typically 10% from the measured ones, and within 25% four times in five, though small ones can be far off."}, "notes": ["The gradients are for atoms at rest. Vzz is the tensor's principal value of largest size. A coupling is the size of eQVzz/h, for the isotope's tabulated quadrupole moment Q (Stone, IAEA, INDC(NDS)-0833, 2021).", "The gradient at Ni is less sure than the known error says. In our repeats of gradients over 0.3 × 10²¹ V/m² that passed our other checks, our DFT code's and VASP's sizes differed by over a quarter at 17 of 48 sites of Ni and 12 of 44 of Ir, against 4% of all others."], "caution": "Some of these results are doubtful; see the notes after them.", "structure": {"cell": {"a": 6.315, "b": 3.699, "c": 7.258}, "sites": [["Nb", "4c", 0.0166, 0.25, 0.1637], ["Ni", "4c", 0.1615, 0.25, 0.575], ["As", "4c", 0.2903, 0.25, 0.8814]], "relaxed_in": "r²SCAN", "starting_structure": "a calculated one from the Materials Project"}, "values": {"sites": {"Nb": {"Vzz_1e21_V_per_m2": 3.05, "asymmetry": 0.56, "isotope": "93Nb", "quadrupole_coupling_size_MHz": 23.6, "highest_NQR_line_MHz": 3.83}, "Ni": {"Vzz_1e21_V_per_m2": 1.44, "asymmetry": 0.36, "isotope": "61Ni", "quadrupole_coupling_size_MHz": 5.64, "highest_NQR_line_MHz": 2.88}, "As": {"Vzz_1e21_V_per_m2": 5.48, "asymmetry": 0.01, "Vzz_axis": "towards a neighbouring Ni", "isotope": "75As", "quadrupole_coupling_size_MHz": 41.2, "highest_NQR_line_MHz": 20.6}}}, "ground_state": {"method": "r²SCAN", "program": "our DFT code", "energy_above_hull_meV_per_atom": 0, "magnetic_order": "none"}, "notes_on_the_results": {"notes": ["Among the atoms of As, Vzz lies along 2 different directions.", "By Löwdin's projections, As's p orbital along the axis of Vzz holds 1.24 electrons, and the two across it 1.28 each on average. These counts move charge from anions to cations, so they compare only between sites with like neighbours, and to about 0.03 electron. In our tests an imbalance of under 0.2 electron followed the gradient poorly.", "At Nb and Ni, a coarser mesh of k-points may change the gradient by up to a quarter, or by 0.04 × 10²¹ V/m² where it is small."]}, "run_times": {"this_property": ["Our DFT code, r²SCAN single point with electric field gradients (12 atoms, 1,008 k-points): 13 s on 16 vCPUs (AMD EPYC).", "Our DFT code, r²SCAN single point with electric field gradients (12 atoms, 500 k-points): 28 s on 4 vCPUs (AMD EPYC).", "Our DFT code, r²SCAN single point (12 atoms, 500 k-points): 46 s on 4 vCPUs (AMD EPYC).", "Together these used 8.4 vCPU-minutes."]}}